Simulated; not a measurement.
{"formula": "HfGe2O6", "space_group": "C2/c", "property": "point defect", "of": {"defect": "Al on Hf's site"}, "method": {"name": "HSE06 supercell at one k-point, with the atoms held where r²SCAN left them after a search in PBEsol, and corrected for its size", "program": "VASP 6.6.1, with our DFT code for the band gap and the permittivities, and pydefect 0.10.1 for the correction", "known_error": "Only two deep acceptors' levels were checked, which were 0.06 and 0.13 eV deeper than measured."}, "notes": ["Charges from +1 to −1 were calculated, in a supercell of 72 atoms whose images lie 10.2 Å apart. There, at one mean-value k-point, away from Γ, VASP relaxed eleven defect structures with PBEsol, and then, with r²SCAN, the best at each charge that the defect held. A relaxation stops, often at its first step in the second functional, once it is predicted to gain under 4 meV more in the first or 8 meV in the second, and that gain is counted. One that runs out of steps may have up to 50 meV left. The size correction (after Kumagai and Oba) uses a static permittivity of 7.5 to 9.1 by axis.", "VASP then ran HSE06 on three of the defect's structures and on the perfect cell, with the atoms held. Those are the states that were stable in r²SCAN or might become so, and the hybrid hasn't tested any other charge. The valence-band top is the perfect cell's highest level, moved by r²SCAN's step from its k-point to the true top, and the gap of 6.0 eV is HSE06's by our DFT code. These values leave out spin–orbit coupling, which hardly changes the ground state's gap.", "This Al has no valence electron left to give once the defect's charge is −1, so at +1 the further holes are on the host's atoms. Only the nearest neighbours are listed, so longer bonds may be left out.", "The remaining notes are on the crystal's structure and ground state.", "The gap in r²SCAN is typically 20 to 30% too narrow, by our tests."], "caution": "Some of these results are doubtful; see the notes after them.", "structure": {"cell": {"a": 10.187, "b": 9.296, "c": 5.649, "beta": 109.46}, "sites": [["Hf", "4e", 0, 0.107, 0.25], ["Ge", "8f", 0.2012, 0.417, 0.2505], ["O", "8f", 0.1147, 0.0627, 0.6298], ["O", "8f", 0.134, 0.4913, 0.953], ["O", "8f", 0.1456, 0.2405, 0.2303]], "relaxed_in": "r²SCAN", "starting_structure": "a calculated one from the Alexandria database"}, "values": {"host_band_gap_eV": 5.96, "stable_charges": [1, 0, -1], "transition_levels": [{"charges": "+1/0", "above_valence_band_eV": 1.24, "below_conduction_band_eV": 4.72}, {"charges": "0/-1", "above_valence_band_eV": 1.43, "below_conduction_band_eV": 4.53}]}, "ground_state": {"method": "r²SCAN", "program": "our DFT code", "energy_above_hull_meV_per_atom": 63, "magnetic_order": "none"}, "notes_on_the_results": {"notes": ["As the Fermi level rises through the gap, the defect's charge goes from +1 to 0, then −1. (+1/0) lies 1.24 eV above the valence-band top and 4.72 eV below the conduction-band bottom. (0/−1) lies 1.43 eV above the valence-band top and 4.53 eV below the conduction-band bottom.", "Counting from the valence-band top, the study from r²SCAN's energies, in the same gap, has (+1/0) at 0.97 eV; (0/−1) at 1.55 eV.", "At a charge of −1, it has 6 O at 1.84 to 2.07 Å, where Hf had 6 O at 1.97 to 2.20 Å. At a charge of 0, with one unpaired electron and 94% of the atoms' spin on two O, it has 6 O at 1.88 to 1.95 Å, where Hf had 6 O at 1.97 to 2.20 Å. At a charge of +1, it has 6 O at 1.86 to 2.02 Å, where Hf had 6 O at 1.97 to 2.20 Å, and lies 0.3 Å off the site, and 2 O atoms have moved 0.9 Å off their sites, and two O have formed a bond of 1.54 Å.", "At a charge of +1, HSE06 leaves a force of 1.2 eV/Å, net of any in the perfect cell, on an atom, so that state might gain up to some tenths of an eV by relaxing.", "The charge 0 is stable by only 0.09 eV, which is within this method's error, so it may not be stable at all. In the study in r²SCAN, the last hole at a charge of +1 is bound hardly more deeply, if at all, than one that traps itself in the perfect crystal, which gains 0.87 eV with its self-interaction avoided. So it may belong or pass to the host, and that charge may not be stable. HSE06 often makes so wide a gap too narrow, by a few tenths of an eV or, in the widest, by over 2 eV, so levels may lie further from one edge or both than is given, and one just inside the true gap may be missed."]}, "run_times": {"this_property": ["Our DFT code, r²SCAN single point (18 atoms, 36 k-points): 16 s on 4 vCPUs (Intel Xeon Platinum 8259CL).", "Our DFT code, HSE06 single point (18 atoms, 24 k-points): 44 s on 16 vCPUs (AMD EPYC).", "Our DFT code, r²SCAN single point with band energies (18 atoms, 75 k-points, bands at 4 k-points): 16 s on 4 vCPUs (AMD EPYC).", "Our DFT code, r²SCAN DFPT Γ-point phonons, permittivity and Born charges with their ground state (18 atoms, 36 k-points, further k-points of its own for the field's response): 46 s on 16 vCPUs (AMD EPYC).", "pydefect, finite-size charge corrections, 12 runs: 2 to 4 s each on 4 vCPUs (AMD EPYC), summing to 32 s.", "Its runs, timed or not, include those on the perfect crystal, and the semilocal search for the defect's structures."]}}